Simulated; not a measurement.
{"formula": "BaSi2O5", "space_group": "Pnma", "property": "the electronic and static permittivities, Born charges and optical vibrations at Γ", "method": {"name": "the dielectric response, starting from the crystal as relaxed in PBE", "program": "our DFT code", "run_in": "PBE", "as_run": ["Our DFT code calculated the response to a field and the vibrations at Γ by perturbation theory in PBE, for the relaxed crystal."], "by_quantity": ["birefringence: PBE, of the electrons alone, at long wavelengths; in size", "refractive index: PBE, of the electrons alone, at long wavelengths"], "in_general": "Perturbation theory gives the electronic permittivity and, except in most magnets, the Born charges. Where it can't take the ground state's functional, another stands in. Harmonic vibrations give the ions' part. Against measurements, r²SCAN's electronic permittivity was typically 5% off (HSE06's 2%), at worst 31% high or 66% low, and the top frequency 3%. Across 120 crystals, r²SCAN's static permittivity was typically 4% off below 20, and 21% above. Our DFT code gives the electrons' response and force constants. A repeat uses VASP. Our own scripts take slopes where runs give only forces or Berry phases, impose symmetry and sum rules, find the modes, and apply Gonze and Lee's formulas."}, "notes": ["Our DFT code calculated the response to a field and the vibrations at Γ by perturbation theory in PBE, for the relaxed crystal."], "values": {"electronic_permittivity": 2.73, "static_permittivity": 8.9, "refractive_index": 1.653, "birefringence": 0.03, "lowest_optical_vibration_at_Γ_in_cm⁻¹": 45, "highest_vibration_at_Γ_without_the_longitudinal_shift_in_cm⁻¹": 1124, "highest_vibration_at_Γ_with_the_longitudinal_shift_in_cm⁻¹": 1124}, "structure": {"cell": {"a": 13.661, "b": 7.779, "c": 4.704}, "sites": [["Ba", "4c", 0.044, 0.25, 0.2112], ["Si", "8d", 0.1835, 0.5477, 0.6467], ["O", "4c", 0.3384, 0.25, 0.0588], ["O", "8d", 0.0862, 0.0377, 0.7678], ["O", "8d", 0.2183, 0.0517, 0.3526]], "relaxed_in": "PBE", "starting_structure": "a measured one from the Crystallography Open Database"}, "notes_on_the_results": {"notes": ["Electronic permittivity ε∞, with the ions held: 2.77 along a, 2.75 along b and 2.67 along c, with a mean of 2.73. Well below the gap and above the vibrations, the mean gives a refractive index of 1.653, and the birefringence is 0.030.", "Born charges in e, as means over directions: Ba +2.65, Si +3.10, O1 −1.80 (principal values −3.02, −1.34 and −1.05), O2 −1.74 (principal values −2.14, −1.66 and −1.43), O3 −1.79 (principal values −2.84, −1.52 and −1.00).", "Static permittivity, with the ions free and the cell held: 7.17 along a, 9.88 along b and 9.64 along c, with a mean of 8.89. Of the 6.16 that the ions add to the mean, 1.68 comes from the vibration at 95 cm⁻¹ (kinetic energy 49% Ba, 31% O and 20% Si), 1.57 from that at 82 cm⁻¹ (50% Ba, 30% O and 19% Si) and 0.69 from that at 121 cm⁻¹ (57% O, 32% Ba and 11% Si). The polar vibrations' mean frequency, weighted by what each adds and taken over inverse squares, is 110 cm⁻¹.", "Optical vibrations at Γ, without the longitudinal shift, run from 45 to 1124 cm⁻¹, and number 93. The lowest one's kinetic energy is 62% O, 23% Si and 15% Ba, and the highest one's 61% O and 39% Si. With the field that a long polar wave brings, the highest frequency in any direction is 1124 cm⁻¹."]}, "run_times": {"this_calculation": ["Our DFT code, PBE DFPT Γ-point phonons, permittivity and Born charges with their ground state (32 atoms, 24 k-points): 12 min on 16 vCPUs (Intel Xeon)."]}}